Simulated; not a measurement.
{"formula": "Gd", "space_group": "P6_3/mmc", "property": "magnetic moments under pressure", "method": {"name": "r²SCAN, from cells of slightly less and more volume with the shape and atoms relaxed, at 0 K", "program": "dft", "known_error": "In our tests of r²SCAN on three strongly magnetic metals, the net moment's fall with pressure was within 12% of the measured one in two of them, but three times too small in YFe₂, and in 29 crystals whose d ln m/d ln V was 1 or more, another meta-GGA found no magnetic order in half, and typically differed by a factor of two in the rest."}, "notes": ["The remaining notes are on the crystal's structure and ground state.", "r²SCAN can choose the wrong magnetic order in a metal."], "structure": {"cell": {"a": 3.639, "c": 5.908}, "sites": [["Gd", "2c", "1/3", "2/3", 0.25]], "relaxed_in": "r²SCAN", "starting_structure": "a measured one from the Crystallography Open Database"}, "values": {"log_moment_slope_with_log_volume": 0.03, "hydrostatic_bulk_modulus_GPa": 37.9}, "measured": ["The measured bulk modulus is 38.1 GPa, at 300 K, by ultrasonic pulses, on a polycrystal (quoted by Sakallioglu Kaplan, thesis, 2017).", "Crystals usually soften as they warm, so a modulus that is measured at room temperature tends to lie below the true one at 0 K.", "Measured: bulk modulus 38.3 GPa (measurement temperature between 1 and 300 K).", "Measured: bulk modulus 38.3 GPa.", "Measured: bulk modulus 37.9 GPa (α, close-packed hexagonal, 300 K)."], "ground_state": {"method": "r²SCAN", "program": "dft", "energy_above_hull_meV_per_atom": 0, "magnetic_order": "ferromagnetic"}, "notes_on_the_results": {"notes": ["With 2% less and more volume (steps of 0.02 in ln V), and the shape and atoms relaxed, in the same magnetic order, the pressure changes by +0.78 and −0.73 GPa, which is a bulk modulus of 37.9 GPa. Each 1% of volume changes a by 0.32% and c by 0.36%.", "The integral of the spin density's size, which is 7.97 μB per atom, changes by −0.06% when squeezed and by +0.06% when stretched, so d ln m/d ln V is 0.03. The net moment changes by −0.004 and +0.004 μB per formula unit."]}, "run_times": {"this_property": ["r²SCAN relaxation in a fixed cell, 5 runs (2 atoms, 3,564 k-points, spin-polarised, 1 step): 8 to 12 s each on 16 vCPUs (AMD EPYC), summing to 53 s."]}}